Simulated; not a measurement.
{"formula": "Y3BC3", "space_group": "Cmcm", "property": "Bader charges", "method": {"name": "r²SCAN, with Bader's analysis of the density", "program": "our DFT code", "known_error": "In our tests on over 100 crystals, our DFT code's and VASP's mean charges of an element differed by 0.01 e in the median, and by about 0.3 e at most, in perchlorates, where our DFT code's match a calculation with all the electrons."}, "notes": ["Sites are numbered by element in the order of the structure's list, and are given only where an element's atoms differ by 0.05 e or more.", "A Bader charge is not an oxidation state: in a salt it's usually smaller, and in an alloy it also counts how the atoms share the space.", "Our own script averages the atoms' charges, and gives any maximum of the density on a bond between two like atoms of a non-metal or metalloid to those atoms.", "Electrons between the atoms, as in an electride, count as an atom's unless the density has a maximum there."], "structure": {"cell": {"a": 5.138, "b": 5.18, "c": 15.951}, "sites": [["Y", "4c", 0, 0.0878, 0.25], ["Y", "8f", 0, 0.417, 0.6025], ["B", "4a", 0, 0, 0], ["C", "4c", 0, 0.5984, 0.25], ["C", "8f", 0, 0.0943, 0.0859]], "relaxed_in": "r²SCAN", "starting_structure": "a calculated one from the Open Quantum Materials Database"}, "values": {"mean_charges_e": {"Y": 1.84, "B": 1.62, "C": -2.38}, "charges_of_unlike_sites_e": {"C1": -2.18, "C2": -2.48}, "mean_basin_volumes_Å3": {"Y": 14.3, "B": 4.9, "C": 19.4}}, "ground_state": {"method": "r²SCAN", "program": "our DFT code", "energy_above_hull_meV_per_atom": 0, "magnetic_order": "none"}, "run_times": {"this_property": ["Our DFT code, r²SCAN single point with Bader charges (14 atoms, 392 k-points): 13 s on 16 vCPUs (AMD EPYC)."]}}